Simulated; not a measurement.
{"formula": "La2Rh4Zn3", "space_group": "Cmce", "property": "electric field gradients and quadrupole couplings", "method": {"name": "r²SCAN", "program": "dft", "known_error": "In our tests on 74 crystals, 83 quadrupole couplings of various elements lay typically 10% from the measured ones, and within 25% four times in five, though small ones can be far off."}, "notes": ["The gradients are for atoms at rest. Vzz is the tensor's principal value of largest size. A coupling is the size of eQVzz/h, for the isotope's tabulated quadrupole moment Q (Stone, IAEA, INDC(NDS)-0833, 2021). A site's number counts its element's sites in the structure's order."], "structure": {"cell": {"a": 5.669, "b": 15.915, "c": 7.144}, "sites": [["La", "8f", 0, 0.1051, 0.4163], ["Rh", "8e", 0.25, 0.4279, 0.25], ["Rh", "8f", 0, 0.1704, 0.0169], ["Zn", "4a", 0, 0, 0], ["Zn", "8e", 0.25, 0.266, 0.25]], "relaxed_in": "r²SCAN", "starting_structure": "a calculated one from the Open Quantum Materials Database"}, "values": {"sites": {"La": {"Vzz_1e21_V_per_m2": 4.77, "asymmetry": 0.11, "Vzz_axis": "towards a neighbouring Rh", "isotope": "139La", "quadrupole_coupling_size_MHz": 23.7, "highest_NQR_line_MHz": 5.08}, "Rh1": {"Vzz_1e21_V_per_m2": -13.8, "asymmetry": 0.79}, "Rh2": {"Vzz_1e21_V_per_m2": -8.75, "asymmetry": 0.12}, "Zn1": {"Vzz_1e21_V_per_m2": -8.54, "asymmetry": 0.16, "isotope": "67Zn", "quadrupole_coupling_size_MHz": 25.2, "highest_NQR_line_MHz": 7.52}, "Zn2": {"Vzz_1e21_V_per_m2": 1.53, "asymmetry": 0.65, "isotope": "67Zn", "quadrupole_coupling_size_MHz": 4.53, "highest_NQR_line_MHz": 1.27}}}, "ground_state": {"method": "r²SCAN", "program": "dft", "energy_above_hull_meV_per_atom": 42, "magnetic_order": "none"}, "notes_on_the_results": {"notes": ["Among the atoms of La, Vzz lies along 2 different directions.", "At Rh1, Rh2, Zn1 and Zn2, a coarser mesh of k-points may change the gradient by up to a quarter, or by 0.04 × 10²¹ V/m² where it is small."]}, "run_times": {"this_property": ["r²SCAN single point with electric field gradients, 2 runs (18 atoms): 14 s (320 k-points) and 30 s (576 k-points) on 16 vCPUs (AMD EPYC)."]}}